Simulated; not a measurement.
{"material": "amorphous SiO₂/largely crystalline HfO₂ with an oxide layer of 75% Zr and 25% Ce", "family": "dipole layers between amorphous silica and largely crystalline hafnia", "design": {"dopant": "Ce", "codopant": "Zr", "share": 75}, "added_cations_1e14_per_cm2": {"Ce": 1.81, "Zr": 5.44}, "method": "Learned potentials made this structure. NEP89 quenched the two films, and PET-MAD relaxed them, and then, with every mass set to 25 u, melted the middle of the stack at 5000 K, held it at 3200 K for 4.5 ps, cooled it to 1400 K in 9 ps and then to 100 K, and relaxed it. r²SCAN at 500 eV (PAW, Γ point, dipole correction) then relaxed it for up to 12 steps, towards 0.12 eV/Å. Atoms tagged 0 stayed where the potentials put them, and those tagged 2 moved as one body. The undoped stacks' and crystalline oxides' values were calculated beforehand in the DFT code, with the same PAW files. A threshold shift is the vacuum step of a blank, which is the same stack with a layer of HfO₂, less this stack's.", "check_against_measurements": "This method missed its check: for six elements, differences between mean shifts were 0.32 V off, where 0.25 was allowed and predicting no change gives 0.44. That supports a large change's direction, and not its size. The other quantities are unchecked. No measured shift was compared for Ce. No measured shift was compared for Zr.", "limits": "There is no silicon channel, gate metal or fixed charge, and the layer was put at the interface by hand. The potentials have no explicit long-range electrostatics. PET-MAD's energies favour large dipoles more than r²SCAN's do, so it probably exaggerates differences between layers. The slab's free faces can set its gap. The melt's height is fixed by an assumed volume for each oxide, which the added thickness mostly repeats.", "note": "This is one small glass. Its step scatters from glass to glass by 0.6 to 1.2 V, depending on the layer, so only the mean of many is a prediction. A state's shares are as the DFT code divides it among the atoms, and another division would give other shares.", "zero_of_the_shifts": "The blank only adds HfO₂ to HfO₂, which should shift nothing, yet its vacuum step lies 0.26 ± 0.05 V from that of the stack with no layer, for an unknown cause. So the zero of these shifts is unsure by about that much, and those from the blank were mostly more negative than the measured ones.", "threshold_shift_of_all_cells_V": {"mean": -0.289, "standard_error": 0.06, "cells": 124, "mean_from_the_stack_with_no_layer": -0.02}, "r2SCAN": {"vacuum_step_hafnia_less_silica_eV": -1.405, "slab_gap_eV": 1.721, "highest_filled_state_shares": {"O": 0.95, "Si": 0.0, "Hf": 0.03, "Ce": 0.0, "Zr": 0.02}, "lowest_empty_state_shares": {"O": 0.04, "Si": 0.0, "Hf": 0.0, "Ce": 0.96, "Zr": 0.0}, "threshold_shift_V": -0.285, "largest_force_left_eV_per_angstrom": 0.063, "dopants": {"Ce": {"effective_coordination_number": 4.97, "oxygen_bond_angstrom": 2.218, "share_of_its_oxygens_on_Si": 0.75, "share_of_its_oxygens_on_Hf": 0.08}, "Zr": {"effective_coordination_number": 5.52, "oxygen_bond_angstrom": 2.102, "share_of_its_oxygens_on_Si": 0.43, "share_of_its_oxygens_on_Hf": 0.53}}, "Si_O_Si_bridges": 40, "oxygens_on_one_Si": 16, "O_O_bonds": 0}, "structure_from_the_learned_potentials": {"cell_angstrom": [10.5, 10.5, 29.0], "elements": "O O O O O O O O O Si O O Si Si O Si Si Si O O O O O O O Si O O O O O Si O O O O O O O O O O Si Si Si O Si O O O Si O O O Si Si O O Si Si Si O Si O Si Si O O Si O Si Si O Hf O O O O O O O Hf Hf O O O Hf Hf O Hf O O O Hf Hf O Hf O O O Hf O O O O O O Hf O O O O Hf O O Hf O Hf Hf O O O O Hf O Hf O O O O O Hf O Hf Hf O Hf Hf O Hf O Hf O O O O Ce O Zr O O O Zr O O O O O Zr Zr O Zr O Zr O Ce O O", "tags": "100100010010101110101101110110001101111000110010000000101110111110110000222121121221112121122211111112121211212221111122122112111222221221222122111111111111111111111111", "positions_angstrom": [[2.491, 2.311, 10.516], [7.977, 2.748, 6.794], [0.426, 9.484, 7.376], [5.056, 5.039, 13.697], [2.584, 2.646, 5.666], [4.185, 0.449, 6.127], [9.515, 9.741, 5.189], [1.503, 5.643, 9.716], [2.039, 4.202, 7.692], [7.746, 1.691, 7.989], [0.761, 9.588, 11.918], [6.371, 1.012, 7.532], [2.368, 1.074, 9.459], [0.568, 9.525, 5.75], [4.842, 3.75, 17.08], [5.245, 4.942, 9.567], [1.622, 5.717, 11.31], [9.56, 9.828, 8.164], [6.381, 10.356, 10.301], [1.297, 8.131, 5.252], [8.518, 6.079, 10.12], [3.727, 0.217, 9.732], [8.597, 4.931, 5.552], [9.01, 8.065, 12.086], [7.57, 2.062, 9.577], [3.382, 0.202, 15.923], [0.085, 3.268, 6.164], [8.148, 5.7, 12.712], [4.971, 3.567, 10.337], [8.351, 9.051, 7.408], [9.152, 0.88, 7.994], [5.559, 10.349, 6.785], [7.071, 1.718, 12.168], [0.157, 6.221, 11.842], [2.138, 6.81, 7.428], [0.905, 0.489, 9.823], [9.683, 9.17, 9.625], [8.799, 2.223, 14.31], [1.925, 4.336, 12.018], [9.245, 4.48, 8.136], [2.243, 1.184, 7.818], [7.773, 6.522, 7.503], [9.027, 6.562, 11.585], [4.382, 7.247, 11.474], [9.147, 3.828, 6.628], [1.614, 5.299, 5.369], [7.353, 1.611, 13.863], [8.038, 7.598, 5.167], [1.598, 0.23, 5.416], [6.657, 4.666, 8.763], [1.607, 3.85, 6.174], [4.051, 5.562, 8.686], [10.165, 6.702, 6.532], [6.602, 9.758, 5.646], [7.508, 0.95, 10.784], [1.216, 6.734, 6.093], [1.253, 1.971, 12.935], [4.769, 7.776, 12.918], [5.005, 9.731, 9.602], [2.69, 1.112, 6.249], [8.047, 6.255, 14.291], [2.804, 6.797, 11.584], [10.351, 10.164, 10.736], [4.596, 8.375, 10.354], [2.391, 2.775, 12.095], [8.066, 5.465, 8.684], [6.22, 2.729, 14.215], [9.022, 0.505, 11.192], [8.619, 6.443, 6.13], [5.19, 9.317, 8.017], [2.451, 5.576, 8.44], [8.099, 9.102, 5.796], [5.432, 3.836, 22.016], [3.963, 7.336, 23.403], [2.667, 2.089, 23.778], [2.41, 4.066, 15.194], [5.109, 9.086, 23.829], [6.72, 5.623, 20.217], [7.203, 0.087, 14.318], [7.962, 3.838, 21.826], [4.29, 7.406, 18.101], [6.549, 5.586, 22.307], [1.298, 2.089, 22.304], [9.271, 5.549, 20.045], [6.844, 7.245, 18.172], [1.703, 3.824, 18.204], [1.3, 9.088, 22.301], [0.22, 5.514, 18.572], [10.36, 2.086, 23.83], [2.87, 0.248, 19.559], [9.837, 7.356, 18.437], [2.668, 9.091, 23.776], [2.666, 5.592, 23.777], [3.962, 0.336, 23.406], [7.91, 4.049, 19.713], [1.568, 2.043, 20.151], [2.955, 3.724, 19.738], [7.227, 4.574, 17.879], [1.618, 5.588, 20.192], [4.285, 6.012, 16.016], [7.84, 0.314, 19.762], [2.712, 7.338, 21.819], [1.514, 8.937, 19.974], [5.107, 5.585, 23.829], [4.046, 2.046, 19.222], [7.917, 5.589, 23.783], [7.068, 2.195, 20.16], [5.34, 1.798, 17.48], [0.182, 3.839, 22.017], [6.731, 8.994, 20.148], [0.183, 7.338, 22.016], [10.361, 9.088, 23.829], [9.213, 7.338, 23.409], [1.896, 0.674, 15.552], [9.526, 3.581, 18.468], [5.423, 5.646, 17.869], [8.939, 9.471, 17.058], [1.905, 5.787, 16.03], [3.961, 3.835, 23.407], [7.963, 0.338, 21.824], [1.842, 6.733, 17.904], [7.919, 2.09, 23.784], [7.964, 7.337, 21.825], [10.354, 9.35, 18.509], [3.912, 0.005, 17.528], [6.55, 2.088, 22.309], [4.04, 9.155, 19.818], [9.152, 9.154, 20.042], [9.531, 0.886, 18.909], [2.712, 0.338, 21.82], [5.434, 0.338, 22.017], [9.215, 0.336, 23.407], [0.184, 0.338, 22.013], [1.298, 5.589, 22.303], [2.897, 7.296, 19.582], [5.109, 2.087, 23.833], [6.55, 9.087, 22.306], [0.488, 2.125, 18.222], [5.436, 7.337, 22.016], [9.212, 3.837, 23.41], [7.918, 9.09, 23.782], [8.173, 7.293, 19.72], [2.71, 3.838, 21.822], [10.36, 5.588, 23.831], [0.057, 5.243, 16.556], [1.834, 7.117, 14.618], [5.837, 3.854, 12.279], [7.187, 2.181, 16.76], [5.585, 8.918, 18.32], [4.353, 1.54, 15.69], [6.397, 0.316, 18.386], [5.353, 5.993, 10.889], [8.553, 3.513, 16.406], [3.671, 9.339, 15.135], [3.818, 2.79, 12.897], [7.922, 4.945, 15.18], [1.391, 0.266, 18.162], [4.131, 5.302, 19.398], [7.982, 9.075, 15.403], [4.823, 7.717, 14.907], [9.227, 7.312, 14.748], [4.289, 3.687, 15.027], [9.929, 9.977, 14.486], [0.262, 1.316, 14.545], [10.341, 2.304, 16.329], [0.371, 8.239, 13.484], [6.038, 8.905, 16.247], [6.842, 7.31, 14.552]]}, "structure_after_r2SCAN": {"cell_angstrom": [10.5, 10.5, 29.0], "elements": "O O O O O O O O O Si O O Si Si O Si Si Si O O O O O O O Si O O O O O Si O O O O O O O O O O Si Si Si O Si O O O Si O O O Si Si O O Si Si Si O Si O Si Si O O Si O Si Si O Hf O O O O O O O Hf Hf O O O Hf Hf O Hf O O O Hf Hf O Hf O O O Hf O O O O O O Hf O O O O Hf O O Hf O Hf Hf O O O O Hf O Hf O O O O O Hf O Hf Hf O Hf Hf O Hf O Hf O O O O Ce O Zr O O O Zr O O O O O Zr Zr O Zr O Zr O Ce O O", "tags": "100100010010101110101101110110001101111000110010000000101110111110110000222121121221112121122211111112121211212221111122122112111222221221222122111111111111111111111111", "positions_angstrom": [[2.41, 2.291, 10.468], [7.977, 2.748, 6.794], [0.426, 9.484, 7.376], [4.809, 4.915, 13.659], [2.584, 2.646, 5.666], [4.185, 0.449, 6.127], [9.515, 9.741, 5.189], [1.491, 5.624, 9.707], [2.039, 4.202, 7.692], [7.746, 1.691, 7.989], [0.613, 9.59, 12.045], [6.371, 1.012, 7.532], [2.345, 1.024, 9.451], [0.568, 9.525, 5.75], [4.546, 3.263, 17.11], [5.238, 4.903, 9.543], [1.591, 5.676, 11.302], [9.56, 9.828, 8.164], [6.366, 10.275, 10.259], [1.297, 8.131, 5.252], [8.513, 6.096, 10.096], [3.709, 0.18, 9.749], [8.597, 4.931, 5.552], [8.905, 7.974, 12.15], [7.537, 2.037, 9.581], [3.13, -0.29, 15.714], [0.085, 3.268, 6.164], [8.164, 5.516, 12.626], [4.923, 3.506, 10.262], [8.351, 9.051, 7.408], [9.152, 0.88, 7.994], [5.559, 10.349, 6.785], [6.888, 1.581, 12.128], [0.139, 6.233, 11.806], [2.138, 6.81, 7.428], [0.913, 0.386, 9.848], [9.651, 9.161, 9.632], [8.543, 1.943, 14.229], [1.825, 4.278, 12.004], [9.245, 4.48, 8.136], [2.243, 1.184, 7.818], [7.773, 6.522, 7.503], [8.994, 6.5, 11.582], [4.377, 7.17, 11.432], [9.147, 3.828, 6.628], [1.614, 5.299, 5.369], [7.077, 1.363, 13.809], [8.038, 7.598, 5.167], [1.598, 0.23, 5.416], [6.657, 4.666, 8.763], [1.607, 3.85, 6.174], [4.051, 5.562, 8.686], [10.165, 6.702, 6.532], [6.602, 9.758, 5.646], [7.452, 0.892, 10.754], [1.216, 6.734, 6.093], [1.058, 1.889, 12.821], [4.8, 7.67, 12.867], [4.975, 9.681, 9.595], [2.69, 1.112, 6.249], [7.983, 5.949, 14.228], [2.808, 6.71, 11.583], [10.307, 10.135, 10.772], [4.563, 8.302, 10.312], [2.23, 2.697, 12.051], [8.066, 5.465, 8.684], [5.967, 2.504, 14.194], [8.968, 0.495, 11.192], [8.619, 6.443, 6.13], [5.19, 9.317, 8.017], [2.451, 5.576, 8.44], [8.099, 9.102, 5.796], [5.045, 3.288, 21.807], [3.575, 6.789, 23.194], [2.28, 1.542, 23.569], [2.17, 3.558, 15.102], [4.722, 8.538, 23.62], [6.297, 5.046, 19.951], [6.887, -0.162, 14.228], [7.575, 3.29, 21.617], [3.975, 6.861, 17.956], [6.162, 5.038, 22.098], [0.911, 1.541, 22.094], [8.884, 5.032, 19.878], [6.516, 6.769, 17.984], [1.395, 3.311, 18.025], [0.912, 8.54, 22.092], [-0.14, 4.992, 18.431], [9.973, 1.538, 23.621], [2.529, -0.286, 19.36], [9.503, 6.84, 18.272], [2.281, 8.543, 23.567], [2.279, 5.044, 23.568], [3.575, -0.212, 23.197], [7.579, 3.5, 19.497], [1.229, 1.515, 19.95], [2.643, 3.175, 19.544], [7.014, 4.155, 17.661], [1.22, 5.055, 20.008], [4.03, 5.448, 15.942], [7.51, -0.216, 19.558], [2.325, 6.79, 21.61], [1.147, 8.423, 19.805], [4.72, 5.038, 23.62], [3.72, 1.484, 19.087], [7.53, 5.041, 23.574], [6.704, 1.66, 19.934], [5.071, 1.3, 17.329], [-0.205, 3.291, 21.808], [6.369, 8.472, 19.949], [-0.204, 6.791, 21.807], [9.974, 8.54, 23.62], [8.826, 6.79, 23.2], [1.648, 0.156, 15.236], [9.234, 3.051, 18.341], [5.151, 5.14, 17.898], [8.557, 9.015, 16.97], [1.568, 5.263, 15.903], [3.574, 3.288, 23.198], [7.575, -0.21, 21.615], [1.499, 6.217, 17.739], [7.532, 1.542, 23.575], [7.577, 6.789, 21.616], [10.031, 8.832, 18.369], [3.581, -0.505, 17.337], [6.163, 1.54, 22.1], [3.679, 8.627, 19.632], [8.8, 8.621, 19.88], [9.236, 0.367, 18.798], [2.325, -0.21, 21.611], [5.047, -0.21, 21.808], [8.828, -0.211, 23.198], [-0.204, -0.21, 21.804], [0.91, 5.042, 22.094], [2.558, 6.749, 19.412], [4.722, 1.539, 23.624], [6.163, 8.54, 22.097], [0.175, 1.594, 18.072], [5.049, 6.789, 21.807], [8.825, 3.289, 23.201], [7.531, 8.542, 23.573], [7.832, 6.79, 19.52], [2.323, 3.29, 21.613], [9.972, 5.04, 23.622], [-0.288, 4.7, 16.397], [1.538, 6.593, 14.501], [5.651, 3.719, 12.259], [6.922, 1.758, 16.651], [5.229, 8.42, 18.132], [4.084, 1.082, 15.547], [6.08, -0.214, 18.182], [5.342, 5.905, 10.888], [8.315, 3.106, 16.229], [3.376, 8.793, 14.984], [3.67, 2.652, 12.838], [7.78, 4.574, 14.987], [1.062, -0.266, 17.934], [3.729, 4.841, 19.357], [7.702, 8.762, 15.244], [4.648, 7.204, 14.788], [9.111, 7.033, 14.729], [4.081, 3.402, 14.995], [9.606, 9.733, 14.452], [0.046, 1.034, 14.362], [10.119, 1.856, 16.171], [0.268, 8.099, 13.563], [5.73, 8.464, 16.077], [6.721, 6.936, 14.475]]}, "run_times": ["melt and quench of 2 cells with the learned potential PET-MAD, 64 runs (168 atoms): 2,177 to 7,781 s each on 4 vCPUs (AMD EPYC, Intel Xeon).", "r²SCAN relaxation, 128 runs (168 atoms): 385 to 3,536 s each on 16 vCPUs (AMD EPYC, Intel Xeon).", "HSE06 single point, 4 runs (168 atoms): 550 to 2,776 s each on 16 vCPUs (AMD EPYC, Intel Xeon)."]}